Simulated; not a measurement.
{"formula": "CoCl2·2H2O", "space_group": "C2/m", "property": "band gap and magnetic moments under pressure", "method": {"name": "r²SCAN+U+rVV10 (U = 2.3 eV on Co), from cells of slightly less and more volume with the shape and atoms relaxed, at 0 K", "program": "dft", "known_error": "In our tests of r²SCAN on nine mostly stiff crystals without moments, the gap's dE/d ln V was on average 1.0 eV from the measured one and its dE/dP 7 meV per GPa, though a soft crystal's error per GPa can be many times that, and those tests say nothing of a magnet's slopes."}, "notes": ["Its molecules, chains or layers are only weakly bound to one another, so the modulus, and any slope per GPa, is rough.", "The remaining notes are on the crystal's structure and ground state.", "In our tests on oxides, the gap in r²SCAN with a U missed measured ones by 0.5 eV on average, and was about as often too wide as too narrow.", "r²SCAN+U+rVV10 can choose the wrong magnetic order, or give one to a crystal that really has none."], "caution": "Some of these results are doubtful; see the notes after them.", "structure": {"cell": {"a": 7.231, "b": 8.457, "c": 3.51, "beta": 97.61}, "sites": [["Co", "2a", 0, 0, 0], ["O", "4g", 0, 0.2395, 0], ["H", "8j", 0.09, 0.3074, 0.1532], ["Cl", "4i", 0.2419, 0, 0.5619]], "relaxed_in": "r²SCAN+U+rVV10 (U = 2.3 eV on Co)", "starting_structure": "a measured one from the Crystallography Open Database"}, "values": {"gap_slope_with_pressure_meV_per_GPa": -8.0, "gap_slope_with_log_volume_eV": 0.19, "least_direct_gap_slope_with_log_volume_eV": 0.0, "log_moment_slope_with_log_volume": 0.01, "hydrostatic_bulk_modulus_GPa": 24.1}, "ground_state": {"method": "r²SCAN+U+rVV10", "program": "dft", "energy_above_hull_meV_per_atom": 2, "band_gap_eV": 3.42, "magnetic_order": "antiferromagnetic"}, "notes_on_the_results": {"notes": ["With 2% less and more volume (steps of 0.02 in ln V), and the shape and atoms relaxed, in the same magnetic order, the pressure changes by +0.52 and −0.44 GPa, which is a bulk modulus of 24.1 GPa. Each 1% of volume changes a by 0.64%, b by 0.23% and c by 0.22%, and the angles too.", "The r²SCAN+U+rVV10 gap changes by −4 meV when squeezed and by +4 meV when stretched, so dE/d ln V is 0.19 eV and dE/dP is −8.0 meV per GPa.", "The least direct gap changes by 0 meV when squeezed and by 0 meV when stretched, so its dE/d ln V is 0.00 eV and its dE/dP is 0.1 meV per GPa.", "The integral of the spin density's size, which is 0.34 μB per atom, changes by −0.02% when squeezed and by +0.02% when stretched, so d ln m/d ln V is 0.01.", "Its elastic constants didn't settle whether the structure is mechanically stable, and these results are for it with its symmetry kept.", "A slope of under 1 eV in the volume is within the method's error, so even its sign is unsure."]}, "run_times": {"this_property": ["r²SCAN+U+rVV10 relaxation in a fixed cell, 9 runs (18 atoms, 192 k-points, spin-polarised): from 17 s (1 step) to 41 s (5 steps) on 16 vCPUs (AMD EPYC), summing to 4.2 min.", "r²SCAN+U+rVV10 single point with band energies, 3 runs (18 atoms, 192 k-points, spin-polarised): from 13 s (bands at 74 k-points) to 17 s (bands at 61 k-points) on 16 vCPUs (AMD EPYC), summing to 47 s.", "Together these used 79 vCPU-minutes."]}}